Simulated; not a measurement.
{"formula": "Mg2Au5Ga", "space_group": "I4/mmm", "property": "relaxed structure and formation energy", "method": {"name": "r²SCAN", "program": "dft", "known_error": "On alloys and other crystals with few anions or none in our tests, it missed measured formation enthalpies by 0.05 eV per atom and volumes by 1.5% on average. Its competing phases and elements may have used any of our builds. Put on one zero, their energies agreed within 0.13 meV per atom in nine of ten, but about one magnetic run in fifty ended in another state."}, "notes": ["A learned potential took the relaxation's first steps, and DFT finished it. No distortion of lower symmetry was looked for, except any that an order of spins or orbitals brings, so the crystal may be unstable against one.", "The values with spin–orbit coupling rest on a further run, with no atom moved. All the others leave it out.", "The hull is built from a list of measured and predicted phases of these elements, in the same method. Most of those were relaxed by a learned potential and then loosely by DFT, which in a few left the potential's cell as it was.", "In our tests the cohesive energies of 22 transition metals missed by 0.4 eV per atom on average, and a compound carries its elements' errors in proportion.", "The states at the Fermi level are averaged over about 0.1 eV.", "A label such as Au1 counts that element's sites, in the structure's order.", "The formation energy is relative to hcp Mg, fcc Au and α-Ga."], "structure": {"cell": {"a": 6.022, "c": 7.591}, "sites": [["Mg", "4c", 0, 0.5, 0], ["Au", "2a", 0, 0, 0], ["Au", "8f", 0.25, 0.25, 0.25], ["Ga", "2b", 0, 0, 0.5]], "relaxed_in": "r²SCAN", "before_relaxation": {"source": "a calculated one from the Alexandria database", "space_group": "I4/mmm", "cell": {"a": 6.103, "c": 7.648}, "sites": [["Mg", "4c", 0, 0.5, 0], ["Au", "2a", 0, 0, 0], ["Au", "8f", 0.25, 0.25, 0.25], ["Ga", "2b", 0, 0, 0.5]]}}, "values": {"formation_energy_eV_per_atom": -0.359, "energy_above_hull_meV_per_atom": 64, "cohesive_energy_eV_per_atom": 3.28, "band_gap_eV": 0.0, "states_at_fermi_level_per_eV_per_atom": 0.26, "unenhanced_sommerfeld_coefficient_mJ_per_K2_per_mol_of_atoms": 0.62, "density_g_per_cm3": 13.31, "volume_Å3_per_atom": 17.2, "magnetic_order": "none", "formation_energy_with_spin_orbit_eV_per_atom": -0.369, "band_gap_with_spin_orbit_eV": 0.0, "states_at_fermi_level_with_spin_orbit_per_eV_per_atom": 0.26, "dimensions_of_bonding": 3, "is_polar": false, "nearest_neighbours_Å": {"Au–Au": 2.85, "Au–Ga": 2.85, "Mg–Au": 2.85}, "neighbours": {"Mg": "10 Au (8 at 2.85 and 2 at 3.01 Å) and 2 Ga at 3.01 Å [cuboctahedron]", "Au1": "8 Au at 2.85 Å and 4 Mg at 3.01 Å [cuboctahedron]", "Au2": "4 Mg at 2.85 Å, 6 Au (2 at 2.85 and 4 at 3.01 Å) and 2 Ga at 2.85 Å [cuboctahedron]", "Ga": "8 Au at 2.85 Å and 4 Mg at 3.01 Å [cuboctahedron]"}, "shortest_distances_of_other_pairs_Å": {"Mg–Mg": 3.8}, "lowest_mixture_of_other_formulas": [{"formula": "MgAu3", "space_group": "Cmcm", "share_of_atoms": 0.5, "formation_energy_eV_per_atom": -0.408, "structure_is_from": "the Materials Project"}, {"formula": "MgAu2Ga", "space_group": "P6_3/mmc", "share_of_atoms": 0.5, "formation_energy_eV_per_atom": -0.438, "structure_is_from": "the Materials Project"}], "energy_above_that_mixture_meV_per_atom": 64}, "notes_on_the_results": {"notes": ["Another structure of this formula, one from Alexandria in space group Pbam, lies 30 meV per atom below the crystal. That structure has a formation energy of −0.389 eV per atom and 17.1 Å³ per atom, and is listed with 16 atoms in its primitive cell. On its own mesh of k-points, that structure's gap is zero in r²SCAN.", "No lower state came from starting with parallel spins.", "Its electrons could fill whole bands, but these overlap the next by at least 1.87 eV."]}, "run_times": {"relaxation_and_ground_state": ["The learned potential PET-MAD, first guess at the structure, which DFT may not use (8 atoms): 14 s on 4 vCPUs (AMD EPYC).", "r²SCAN single point, 5 runs (8 atoms): from 8 s (6×6×6 k-mesh, light settings) to 22 s (9×9×9 k-mesh) on 4 vCPUs (Intel Xeon), summing to 74 s.", "r²SCAN relaxation (8 atoms, 7×7×7 k-mesh, 4 steps): 17 s on 4 vCPUs (Intel Xeon).", "r²SCAN relaxation (8 atoms, 9×9×9 k-mesh, 6 steps): 17 s on 16 vCPUs (Intel Xeon).", "r²SCAN single point with band energies (8 atoms, 7×7×7 k-mesh, bands at 150 k-points): 28 s on 4 vCPUs (Intel Xeon).", "r²SCAN single point with density of states (8 atoms, 5×5×5 k-mesh, 10×10×10 k-mesh for the density of states): 18 s on 4 vCPUs (Intel Xeon).", "r²SCAN+SOC single point with density of states (8 atoms, 5×5×5 k-mesh, 10×10×10 k-mesh for the density of states): 19 s on 16 vCPUs (Intel Xeon).", "Together these used 20 vCPU-minutes."]}}